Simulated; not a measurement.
{"formula": "PdNb3S6", "space_group": "R-3", "property": "electric field gradients and quadrupole couplings", "method": {"name": "r²SCAN", "program": "dft", "known_error": "In our tests on 74 crystals, none a known magnet or with a U, 83 quadrupole couplings lay typically 10% from the measured ones, but small ones can be far off, and in four salts with nearly degenerate d orbitals Fe's Mössbauer splittings were mostly 1.6 to 3 times too large."}, "notes": ["The gradients are for atoms at rest. Vzz is the tensor's principal value of largest size. A coupling is the size of eQVzz/h, for the isotope's tabulated quadrupole moment Q (Stone, IAEA, INDC(NDS)-0833, 2021). A site's number counts its element's sites in the structure's order."], "caution": "Some of these results are doubtful; see the notes after them.", "values": {"sites": {"Pd": {"Vzz_1e21_V_per_m2": null}, "Nb1": {"Vzz_1e21_V_per_m2": -5.32, "asymmetry": 0.0, "Vzz_axis": "along c", "isotope": "93Nb", "quadrupole_coupling_size_MHz": 41.2, "highest_NQR_line_MHz": 6.86}, "Nb2": {"Vzz_1e21_V_per_m2": -3.99, "asymmetry": 0.0, "Vzz_axis": "along c", "isotope": "93Nb", "quadrupole_coupling_size_MHz": 30.9, "highest_NQR_line_MHz": 5.15}, "S": {"Vzz_1e21_V_per_m2": 4.37, "asymmetry": 0.1, "isotope": "33S", "quadrupole_coupling_size_MHz": 7.34, "highest_NQR_line_MHz": 3.68}}}, "structure": {"cell": {"a": 5.919, "c": 18.315}, "sites": [["Pd", "3a", 0, 0, 0], ["Nb", "3b", 0, 0, 0.5], ["Nb", "6c", 0, 0, 0.1689], ["S", "18f", 0.0012, 0.3389, 0.0836]], "relaxed_in": "r²SCAN", "starting_structure": "a calculated one from the Alexandria database"}, "ground_state": {"method": "r²SCAN", "program": "dft", "energy_above_hull_meV_per_atom": 90, "magnetic_order": "ferromagnetic", "kind_of_order_is_decided_in_this_method": false}, "notes_on_the_results": {"notes": ["The run for the nuclei lost most of the crystal's weak moments, so its values aren't those of the magnetic state.", "In 10²¹ V/m², Vzz comes out as +1.84 (asymmetry 0.00) at Pd. That isn't given as a value, since it's what is left of large parts that cancel, on which our codes have disagreed.", "By Löwdin's projections, Nb1's d orbitals hold 4.07 electrons, and dxy + dx²−y² − (dxz + dyz)/2 − dz² is −0.03, with z along the axis of Vzz; Nb2's d orbitals hold 4.05 electrons, and dxy + dx²−y² − (dxz + dyz)/2 − dz² is −0.03, with z along the axis of Vzz. These counts move charge from anions to cations, so they compare only between sites with like neighbours, and to about 0.03 electron. A positive imbalance makes Vzz more positive, but uneven p orbitals, which aren't counted, often outweigh it.", "At S, a coarser mesh of k-points may change the gradient by up to a quarter, or by 0.04 × 10²¹ V/m² where it is small.", "The remaining notes are on the crystal's structure and ground state.", "Another structure of this formula, one from OQMD in space group P6_322, lies 85 meV per atom below the crystal.", "The magnetic order is undecided, since the lowest states are too close to rank with confidence. DFT often gives a metal weak moments that the real one lacks, so this one's may not be real."]}, "run_times": {"this_property": ["r²SCAN single point with electric field gradients, 2 runs (10 atoms, spin-polarised): 56 s (11×11×11 k-mesh) and 3.8 min (2,560 k-points) on 16 vCPUs (Intel Xeon).", "r²SCAN single point (10 atoms, 648 k-points, spin-polarised): 62 s on 16 vCPUs (Intel Xeon).", "Together these used 93 vCPU-minutes."]}}